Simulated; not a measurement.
{"formula": "Ba4U3O10", "space_group": "C2", "property": "Bader charges", "method": {"name": "r²SCAN+U (U = 1 eV on uranium), with Bader's analysis of the density", "program": "our DFT code", "known_error": "In our tests on over 100 crystals, our DFT code's and VASP's mean charges of an element differed by 0.01 e in the median, and by about 0.3 e at most, in perchlorates, where our DFT code's match a calculation with all the electrons."}, "notes": ["A Bader charge is not an oxidation state: in a salt it's usually smaller, and in an alloy it also counts how the atoms share the space.", "Our own script averages the atoms' charges, and gives any maximum of the density on a bond between two like atoms of a non-metal or metalloid to those atoms.", "The values leave out spin–orbit coupling.", "The remaining notes are on the crystal's structure and ground state.", "The ground state's moments on uranium are the spins alone, without the orbital moments that spin–orbit coupling brings. The real moments on uranium, and their order, may be quite different, or they may vanish.", "An order of f orbitals can distort a crystal far more here than it really does.", "In our tests on UO₂, CeO₂ and CeF₃, the gap in r²SCAN+U was about 1 to 3 eV too narrow (against the measured gaps in Chen and Kaltsoyannis, J. Phys. Chem. C 126, 11426, 2022; Lukens et al., Chemical Science, 2023; and Itoh et al., Journal of Luminescence, 2009).", "With spin–orbit coupling a gap in r²SCAN+U is usually too narrow, so it needn't be nearer the real one than the gap without.", "r²SCAN+U can choose the wrong magnetic order, or give one to a crystal that really has none."], "caution": "The crystal's structure or ground state is in some doubt; see the notes after the results.", "structure": {"cell": {"a": 6.324, "b": 6.36, "c": 15.895, "beta": 101.17}, "sites": [["Ba", "4c", 0.0496, 0, 0.1413], ["Ba", "4c", 0.1986, 0.9544, 0.4101], ["U", "2a", 0, 0.4719, 0], ["U", "4c", 0.1438, 0.4682, 0.2867], ["O", "4c", 0.0966, 0.4419, 0.1428], ["O", "4c", 0.0992, 0.2101, 0.7192], ["O", "4c", 0.1067, 0.7165, 0.7131], ["O", "4c", 0.2285, 0.4987, 0.429], ["O", "4c", 0.2383, 0.2093, 0.9951]], "relaxed_in": "r²SCAN+U (U = 1 eV on uranium)", "starting_structure": "a calculated one from the Alexandria database"}, "values": {"mean_charges_e": {"Ba": 1.56, "U": 2.51, "O": -1.38}, "mean_basin_volumes_Å3": {"Ba": 25.9, "U": 16.5, "O": 16.0}}, "ground_state": {"method": "r²SCAN+U", "program": "our DFT code", "energy_above_hull_meV_per_atom": 42, "magnetic_order": "ferromagnetic", "kind_of_order_is_decided_in_this_method": false}, "notes_on_the_results": {"notes": ["The remaining notes are on the crystal's structure and ground state.", "The crystal's relaxation began in space group I4/mmm with 17 atoms in the primitive cell, and didn't keep that symmetry.", "The magnetic order is undecided, since the lowest states are too close to rank with confidence."]}, "run_times": {"this_property": ["Our DFT code, r²SCAN+U single point with Bader charges (17 atoms, 120 k-points, spin-polarised): 83 s on 16 vCPUs (AMD EPYC)."]}}